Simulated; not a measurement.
{"formula": "La3CuSnSe7", "space_group": "P6_3", "property": "point defect", "of": {"defect": "Er on La's site"}, "method": {"name": "HSE06 supercell at one k-point, with the atoms held where r²SCAN+rVV10 left them after a search in PBEsol, and corrected for its size, with the 4f electrons of Er held in the core, as many as Er³⁺ has", "program": "VASP 6.6.1, with our DFT code for the band gap and the permittivities, and pydefect 0.10.1 for the correction", "known_error": "This sort of defect wasn't checked systematically, but donors' levels deeper than 0.1 eV were 0.3 eV from measured ones on average, and anion vacancies' 0.5 eV; any level at which the 4f shell of Er gains or loses an electron is missing, and so is any charge that needs one; it binds localised holes less deeply than our study in r²SCAN, by up to 2 eV in the widest gaps."}, "notes": ["Charges from +2 to −4 were calculated, in a supercell of 48 atoms whose images lie 10.7 Å apart. There, at one mean-value k-point, away from Γ, VASP relaxed 25 defect structures with PBEsol, and then, with r²SCAN+rVV10, the best at each charge that the defect held. A relaxation stops, often at its first step in the second functional, once it is predicted to gain under 4 meV more in the first or 8 meV in the second, and that gain is counted. One that runs out of steps may have up to 50 meV left. The size correction (after Kumagai and Oba) uses a static permittivity of 15.6 to 19.4 by axis.", "An electron that might trap itself beside it wasn't sought. Only the nearest neighbours are listed, so longer bonds may be left out.", "The remaining notes are on the crystal's structure and ground state.", "r²SCAN+rVV10 puts Cu's and Ag's filled d levels too high, so such a compound's gap is typically 0.6 to 1.1 eV too narrow, and can close."], "caution": "Some of these results are doubtful; see the notes after them.", "structure": {"cell": {"a": 10.719, "c": 6.313}, "sites": [["La", "6c", 0.1372, 0.3561, 0], ["Cu", "2a", 0, 0, 0.4624], ["Sn", "2b", "1/3", "2/3", 0.5805], ["Se", "2b", "1/3", "2/3", 0.1865], ["Se", "6c", 0.0858, 0.5702, 0.7452], ["Se", "6c", 0.099, 0.2532, 0.475]], "relaxed_in": "r²SCAN+rVV10", "starting_structure": "a calculated one from the Materials Project"}, "values": {"host_band_gap_eV": 2.18, "stable_charges": null, "transition_levels": [{"charges": "0/-2", "above_valence_band_eV": null, "below_conduction_band_eV": null}, {"charges": "-2/-4", "above_valence_band_eV": 2.12, "below_conduction_band_eV": 0.06}]}, "ground_state": {"method": "r²SCAN+rVV10", "program": "our DFT code", "energy_above_hull_meV_per_atom": 0, "magnetic_order": "none"}, "notes_on_the_results": {"notes": ["VASP then ran HSE06 on five of the defect's structures and on the perfect cell, with the atoms held. Those are the states that were stable in r²SCAN or might become so, and the hybrid hasn't tested any other charge. The valence-band top is the perfect cell's highest level, moved by r²SCAN's step from its k-point to the true top, and the gap of 2.2 eV is HSE06's by our DFT code. These values leave out spin–orbit coupling, which narrows the ground state's gap by 0.08 eV.", "As the Fermi level rises through the gap, the defect's charge seems to go from 0 to −2, then −4. (0/−2) isn't settled: at a charge of −1, its hole might trap itself in so polar a crystal, and no distortion that would trap it was calculated. Whatever that state's energy, the charges 0 and −2 cross 2.05 eV above the valence-band top and 0.13 eV below the conduction-band bottom. The charge of 0 may not be stable at all, since the state at a charge of −1 may lie lower. (−2/−4) lies 2.12 eV above the valence-band top and 0.06 eV below the conduction-band bottom. It takes more than one electron at once (negative U), and there the charge −3 lies 0.14 eV higher. No positive state was found to be stable in the gap (though the crossing (+1/0) lies only 0.04 eV inside the valence band).", "Counting from the valence-band top, the study from r²SCAN+rVV10's energies, in the same gap, has (+1/0) at 0.05 eV; (0/−4) unsettled at 1.96 eV. That study's energy at a charge of +1 isn't plain r²SCAN's, whose self-interaction tends to spread a carrier. The trapped hole's energy is taken from its orbital, as calculated in the same structure without that carrier.", "At a charge of 0, it has 8 Se at 2.85 to 3.48 Å and 1 Cu at 3.27 Å, where La had 8 Se at 2.96 to 3.45 Å and 1 Cu at 3.34 Å. At a charge of −2, it has 8 Se at 2.85 to 3.44 Å and 1 Cu at 3.32 Å, where La had 8 Se at 2.96 to 3.45 Å and 1 Cu at 3.34 Å. At a charge of −4, it has 8 Se at 2.88 to 3.64 Å and 1 Cu at 3.36 Å, where La had 8 Se at 2.96 to 3.45 Å and 1 Cu at 3.34 Å.", "The 4f electrons of Er are held in the core, so any band edge, level or trapping that they would bring is left out. That near the conduction-band bottom, and at so high a charge, (−2/−4) may not lie in the gap at all, given the error of the correction for the cell's size."]}, "run_times": {"this_property": ["Our DFT code, r²SCAN single point, 2 runs (24 atoms): 25 s (36 k-points) and 38 s (96 k-points) on 4 vCPUs (Intel Xeon 6975P-C).", "Our DFT code, r²SCAN single point with band energies, 3 runs (24 atoms): from 46 s (45 k-points, bands at 4 k-points) to 82 s (36 k-points, bands at 38 k-points) on 4 vCPUs (AMD EPYC), summing to 3.1 min.", "Our DFT code, HSE06 single point with band energies (24 atoms, 36 k-points, bands at 3 k-points): 8.8 min on 32 vCPUs (AMD EPYC).", "Our DFT code, r²SCAN DFPT Γ-point phonons, permittivity and Born charges with their ground state (24 atoms, 45 k-points, further k-points of its own for the field's response): 54 min on 4 vCPUs (AMD EPYC 7R43).", "pydefect, finite-size charge corrections, 33 runs: 2 to 3 s each on 4 vCPUs (AMD EPYC), summing to 77 s.", "Its runs, timed or not, include those on the perfect crystal, and the semilocal search for the defect's structures."]}}